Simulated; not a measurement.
{"molecule": "TaF5(C2H4)", "what": "How (ethylene)pentafluorotantalum ionises, takes up an electron and breaks into ions, in the gas", "formula": "C2H4F5Ta", "ligands": {"C2H4": "ethylene"}, "about": "Each species is calculated as one molecule in vacuum, in its lowest form found. Molecules are chosen to fill series, and some have never been made.", "series": ["The ions of TaF5L (L neutral), in the gas", "Ions by the loss of F from TaF5L (L neutral), in the gas", "Ions by the loss of L from TaF5L (L neutral), in the gas"], "method": {"program": "PySCF 2.15.1, with density fitting. Our own code converges most of its orbitals, by direct minimisation, moves the atoms, and does some of its sums in a faster order.", "structures": "Relaxed in ωB97X-D3(BJ) and def2-TZVP (def2-SVP on C and H past 12 atoms), with core potentials beyond Kr, and with diffuse s and p functions for an anion. Differences of its forces gave the harmonic vibrations. Hirshfeld's charges and spins rest on spherical, spin-restricted Hartree–Fock atoms in their ground configurations, with fractional fillings.", "search": "A neutral's shapes, conformers and spins were searched with the learned potential OrbMol-v2, and then with DFT. Each ion was relaxed in its likely spins, first in def2-SVP, from the neutral's structure, from forms that the potential proposed and, with up to 8 atoms, from stretched and bent ones. It's the lowest form that any start reached, even if its bonds changed. Other isomers weren't searched for, and may lie lower.", "energies": "Differences of single points on those structures, with all electrons and scalar relativity (X2C), in x2c-TZVPPall with diffuse s, p and d functions (on H, x2c-TZVPall with a diffuse s). Each electronic state is the lowest found in ωB97X-D3(BJ), and the other methods start from it. Open shells are unrestricted, and so is a singlet where that was found to lower it. The main method is ωB97M-V, whose VV10 term is added after convergence, and B2GP-PLYP is a double hybrid. Each species has the spin that is lowest in ωB97M-V, unless all three other functionals put another lower. PBE0, and r²SCAN more so, tend to spread a hole or an extra electron too widely, which makes such ions too stable. An anion counts only if it holds its electron, in ωB97M-V and at its own structure, since the energy of one that doesn't depends on the basis.", "shared_terms": "Every method's value includes the same spin–orbit shift, from two-component X2C with Boettger's screening, in a split-valence basis, with 30% exact and 70% non-collinear Slater exchange, whose spin part is scaled where a transition metal's spin would otherwise change. In tests that scaling itself lowered a state by up to 0.14 eV (2% of an ionisation energy), and which states had it isn't recorded. The shift can also miss much of a degenerate level's lowering, which matters most in small radicals of heavy metals. Adiabatic values and thresholds are for 0 K, with the same unscaled zero-point energies. Vertical ones have none. An affinity is positive where the anion lies below the neutral.", "neutrals_whose_search_was_refined_in_PBE0-D3(BJ)_in_dft": ["TaF5(C2H4)", "TaF5", "C2H4"]}, "checks_against_measurements": ["On 24 measured vertical ionisation energies of transition metals' compounds (d⁰ and d¹⁰ halides and oxides, metallocenes and two carbonyls), ωB97M-V is off by a mean of 0.22 eV (2.3%), which passes the limit of 5% that was set beforehand, as do its trends. It had no case like this one, so this counts as unchecked.", "On 23 measured adiabatic ionisation energies of transition metals' compounds (small oxides, carbonyls, Cp compounds and three monofluorides), ωB97M-V is off by a mean of 0.22 eV (2.9%), which passes the limit of 5% that was set beforehand, as do its trends. It had no case like this one, so this counts as unchecked.", "On 36 measured adiabatic electron affinities of transition metals' compounds (mostly oxides and carbonyls, with only two halides), ωB97M-V is off by a mean of 0.20 eV (9.8%), which passes the limit of 12% that was set beforehand, as do its trends. It had no case like this one, so this counts as unchecked.", "On 14 measured vertical detachment energies (two thirds of them of metal halides' closed-shell anions), ωB97M-V is off by a mean of 0.13 eV (2.7%), but that is too few to judge. It gave no value for 1 more. Its mean signed error is -2.0%, and its largest is 0.22 eV. Its differences between related molecules are 17% off, and 5 of the 5 that are clearly not zero have the right sign. The other methods' mean errors are PBE0-D3(BJ) 11.1% on 14, r²SCAN-D4 15.0% on 14, B2GP-PLYP-D3(BJ) 5.4% on 14, CCSD(T) 1.2% on 14.", "On 16 measured thresholds of dissociative ionisation (of halomethanes, three hydrides and three carbonyls), ωB97M-V is off by a mean of 0.25 eV (2.1%), which passes the limit of 3% that was set beforehand, as do its trends. It had no case like this one, so this counts as unchecked.", "Vertical affinities and the other thresholds have no check of their own."], "check_of_the_search": "120 of these molecules, of up to 25 atoms, were drawn at random and calculated again from other starts, with twice the search. Of 63 main-group ones, 59 kept their ionisation energies and adiabatic affinity within 0.05 eV (about 0.5% of an ionisation energy), and in 1 a value changed by over 0.2 eV or only one search found the ion. Of 57 with a transition metal, 54 kept their ionisation energies and adiabatic affinity within 0.05 eV (about 0.5% of an ionisation energy), and in none a value changed by over 0.2 eV or only one search found the ion.", "check_in_a_second_code": "Psi4 1.11 repeated ωB97M-V's single points for 56 small molecules drawn at random, from its own first guess and with no search for the electronic state. Of 99 adiabatic ionisation energies and affinities, 88 agree within 0.02 eV (about 0.2% of an ionisation energy, or 1% of an affinity), and 9 differ by over 0.1 eV. In 8 of those Psi4's total energies are the higher, as they would be if it stopped in a higher state. The median difference is 0.3 meV. ", "ionisation": {"vertical_ionisation_energy": {"eV": {"ωB97M-V": 11.91, "PBE0-D3(BJ)": 11.79, "r²SCAN-D4": 11.57, "B2GP-PLYP-D3(BJ)": 11.95}, "agreement": "They agree on its sign, and span 0.38 eV (3% of ωB97M-V's).", "of_which_eV": {"spin–orbit": 0.0}}, "adiabatic_ionisation_energy": {"the_ion_is": "loosely held pieces", "eV": {"ωB97M-V": 10.17, "PBE0-D3(BJ)": 10.04, "r²SCAN-D4": 9.98, "B2GP-PLYP-D3(BJ)": 10.21}, "agreement": "They agree on its sign, and span 0.23 eV (2% of ωB97M-V's).", "of_which_eV": {"zero-point": -0.06, "spin–orbit": -0.01}}, "the_ion's_relaxation_from_the_neutral's_structure_in_ωB97M-V_eV": -1.67, "the_orbital_that_is_emptied_in_ωB97M-V": {"percent_on": {"C 2p": 80, "F 2p": 14, "beyond the free atoms' filled and partly filled shells": 4}, "rms_radius_Å": 1.6, "without_that_electron_it_is_a": "doublet"}, "notes": ["TaF5(C2H4)⁺ has 2 stretched or broken Ta–C bonds (4.00, 4.54 Å). Without the long bonds, its pieces are TaF5 (Hirshfeld charge +0.27) and C2H4 (Hirshfeld charge +0.73). DFT tends to favour such a sharing of the charge falsely.", "A spectrum is unlikely to show the adiabatic value, since that form is so unlike the neutral, and a barrier may lie between them."]}, "attachment": {"vertical_electron_affinity": {"eV": {"ωB97M-V": 0.51, "PBE0-D3(BJ)": 0.64, "r²SCAN-D4": 0.62, "B2GP-PLYP-D3(BJ)": 0.36}, "agreement": "They agree on its sign, and span 0.28 eV (55% of ωB97M-V's).", "of_which_eV": {"spin–orbit": 0.04}}, "adiabatic_electron_affinity": {"eV": {"ωB97M-V": 1.7, "PBE0-D3(BJ)": 1.78, "r²SCAN-D4": 1.78, "B2GP-PLYP-D3(BJ)": 1.65}, "agreement": "They agree on its sign, and span 0.13 eV (8% of ωB97M-V's).", "of_which_eV": {"zero-point": 0.06, "spin–orbit": -0.03}}, "anion's_vertical_detachment_energy": {"eV": {"ωB97M-V": 2.93, "PBE0-D3(BJ)": 3.02, "r²SCAN-D4": 2.93, "B2GP-PLYP-D3(BJ)": 2.88}, "agreement": "They agree on its sign, and span 0.14 eV (5% of ωB97M-V's).", "of_which_eV": {"spin–orbit": 0.0}}, "the_ion's_relaxation_from_the_neutral's_structure_in_ωB97M-V_eV": -1.2, "the_extra_electron's_orbital_in_the_relaxed_anion_in_ωB97M-V": {"percent_on": {"C 2p": 45, "Ta 5d": 33, "F 2p": 14, "beyond the free atoms' filled and partly filled shells": 5}, "rms_radius_Å": 1.8, "without_that_electron_it_is_a": "singlet"}}, "breaking": {"a_threshold_is": "The least energy that an electron has to bring, for two parts at rest in their lowest forms. An ion can appear later than that, since no barrier or rate of breaking is calculated, and attachment happens only at the molecule's resonances, which aren't calculated either. A negative threshold means that the step gives out energy. To break a bond into neutrals or an ion pair, an electron usually has to excite the molecule first, which can take several eV more than the energy given. Only the breaks that are listed were calculated, and another, such as one within a ligand or the loss of H2 or HX, may need less.", "breaks": [{"parts": [{"species": "TaF4(C2H4)", "name": "(ethylene)tetrafluorotantalum", "spins": {"TaF4(C2H4)": "doublet", "TaF4(C2H4)⁺": "singlet", "TaF4(C2H4)⁻": "singlet"}, "in_ωB97M-V_eV": {"adiabatic ionisation energy": 7.27, "adiabatic electron affinity": 2.69}}, {"species": "F", "name": "fluorine atom", "spins": {"F": "doublet", "F⁺": "triplet", "F⁻": "singlet"}, "in_ωB97M-V_eV": {"adiabatic ionisation energy": 17.43, "adiabatic electron affinity": 3.34}}], "thresholds": [{"bond dissociation energy at 0 K": "TaF5(C2H4) → TaF4(C2H4) + F", "eV": {"ωB97M-V": 5.72, "PBE0-D3(BJ)": 5.42, "r²SCAN-D4": 5.59, "B2GP-PLYP-D3(BJ)": 5.72}, "agreement": "They agree on its sign, and span 0.30 eV (5% of ωB97M-V's).", "of_which_eV": {"zero-point": -0.11, "spin–orbit": 0.0}}, {"dissociative ionisation": "e⁻ + TaF5(C2H4) → TaF4(C2H4)⁺ + F + 2 e⁻", "eV": {"ωB97M-V": 12.98, "PBE0-D3(BJ)": 12.8, "r²SCAN-D4": 12.98, "B2GP-PLYP-D3(BJ)": 12.96}, "agreement": "They agree on its sign, and span 0.18 eV (1% of ωB97M-V's).", "of_which_eV": {"zero-point": -0.05, "spin–orbit": -0.03}, "dissociation_energy_of_TaF5(C2H4)⁺_into_these_in_ωB97M-V_eV": 2.82}, {"dissociative ionisation": "e⁻ + TaF5(C2H4) → TaF4(C2H4) + F⁺ + 2 e⁻", "eV": {"ωB97M-V": 23.15, "PBE0-D3(BJ)": 22.85, "r²SCAN-D4": 23.11, "B2GP-PLYP-D3(BJ)": 23.09}, "agreement": "They agree on its sign, and span 0.30 eV (1% of ωB97M-V's).", "of_which_eV": {"zero-point": -0.11, "spin–orbit": 0.0}, "dissociation_energy_of_TaF5(C2H4)⁺_into_these_in_ωB97M-V_eV": 12.98}, {"dissociative attachment": "e⁻ + TaF5(C2H4) → TaF4(C2H4)⁻ + F", "eV": {"ωB97M-V": 3.03, "PBE0-D3(BJ)": 2.87, "r²SCAN-D4": 3.16, "B2GP-PLYP-D3(BJ)": 3.06}, "agreement": "They agree on its sign, and span 0.29 eV (10% of ωB97M-V's).", "of_which_eV": {"zero-point": -0.16, "spin–orbit": 0.02}, "dissociation_energy_of_TaF5(C2H4)⁻_into_these_in_ωB97M-V_eV": 4.73}, {"dissociative attachment": "e⁻ + TaF5(C2H4) → TaF4(C2H4) + F⁻", "eV": {"ωB97M-V": 2.38, "PBE0-D3(BJ)": 2.2, "r²SCAN-D4": 2.3, "B2GP-PLYP-D3(BJ)": 2.37}, "agreement": "They agree on its sign, and span 0.18 eV (8% of ωB97M-V's).", "of_which_eV": {"zero-point": -0.11, "spin–orbit": 0.0}, "dissociation_energy_of_TaF5(C2H4)⁻_into_these_in_ωB97M-V_eV": 4.08}, {"ion pair": "e⁻ + TaF5(C2H4) → TaF4(C2H4)⁺ + F⁻ + e⁻", "eV": {"ωB97M-V": 9.65, "PBE0-D3(BJ)": 9.58, "r²SCAN-D4": 9.69, "B2GP-PLYP-D3(BJ)": 9.61}, "agreement": "They agree on its sign, and span 0.11 eV (1% of ωB97M-V's).", "of_which_eV": {"zero-point": -0.05, "spin–orbit": -0.03}}]}, {"parts": [{"species": "TaF5", "name": "tantalum pentafluoride", "spins": {"TaF5": "singlet", "TaF5⁺": "doublet", "TaF5⁻": "doublet"}, "in_ωB97M-V_eV": {"adiabatic ionisation energy": 13.36, "adiabatic electron affinity": 1.2}}, {"species": "C2H4", "name": "ethylene", "spins": {"C2H4": "singlet", "C2H4⁺": "doublet"}, "in_ωB97M-V_eV": {"adiabatic ionisation energy": 10.23}, "notes": ["No form of C2H4⁻ was found that holds its electron and lies less than 1 eV above C2H4, in ωB97X-D3(BJ) and without zero-point energy."]}], "thresholds": [{"bond dissociation energy at 0 K": "TaF5(C2H4) → TaF5 + C2H4", "eV": {"ωB97M-V": 0.46, "PBE0-D3(BJ)": 0.4, "r²SCAN-D4": 0.43, "B2GP-PLYP-D3(BJ)": 0.47}, "agreement": "They agree on its sign, and span 0.07 eV (15% of ωB97M-V's).", "of_which_eV": {"zero-point": -0.08, "spin–orbit": 0.0}}, {"dissociative ionisation": "e⁻ + TaF5(C2H4) → TaF5⁺ + C2H4 + 2 e⁻", "eV": {"ωB97M-V": 13.82, "PBE0-D3(BJ)": 13.67, "r²SCAN-D4": 13.76, "B2GP-PLYP-D3(BJ)": 13.85}, "agreement": "They agree on its sign, and span 0.18 eV (1% of ωB97M-V's).", "of_which_eV": {"zero-point": -0.11, "spin–orbit": -0.03}, "dissociation_energy_of_TaF5(C2H4)⁺_into_these_in_ωB97M-V_eV": 3.65}, {"dissociative ionisation": "e⁻ + TaF5(C2H4) → TaF5 + C2H4⁺ + 2 e⁻", "eV": {"ωB97M-V": 10.69, "PBE0-D3(BJ)": 10.61, "r²SCAN-D4": 10.6, "B2GP-PLYP-D3(BJ)": 10.75}, "agreement": "They agree on its sign, and span 0.15 eV (1% of ωB97M-V's).", "of_which_eV": {"zero-point": -0.14, "spin–orbit": 0.0}, "dissociation_energy_of_TaF5(C2H4)⁺_into_these_in_ωB97M-V_eV": 0.52}, {"dissociative attachment": "e⁻ + TaF5(C2H4) → TaF5⁻ + C2H4", "eV": {"ωB97M-V": -0.74, "PBE0-D3(BJ)": -0.7, "r²SCAN-D4": -0.6, "B2GP-PLYP-D3(BJ)": -0.63}, "agreement": "They agree on its sign, and span 0.14 eV (19% of ωB97M-V's).", "of_which_eV": {"zero-point": -0.13, "spin–orbit": 0.01}, "dissociation_energy_of_TaF5(C2H4)⁻_into_these_in_ωB97M-V_eV": 0.96}, {"ion pair": "e⁻ + TaF5(C2H4) → TaF5⁻ + C2H4⁺ + e⁻", "eV": {"ωB97M-V": 9.5, "PBE0-D3(BJ)": 9.51, "r²SCAN-D4": 9.57, "B2GP-PLYP-D3(BJ)": 9.64}, "agreement": "They agree on its sign, and span 0.14 eV (1% of ωB97M-V's).", "of_which_eV": {"zero-point": -0.19, "spin–orbit": 0.01}}]}], "notes": ["In ωB97M-V the lowest dissociative ionisation here is e⁻ + TaF5(C2H4) → TaF5 + C2H4⁺ + 2 e⁻, at 10.69 eV. It's the lowest in the other methods too.", "In ωB97M-V the lowest dissociative attachment here is e⁻ + TaF5(C2H4) → TaF5⁻ + C2H4, at -0.74 eV. It's the lowest in the other methods too."]}, "structures": [{"species": "TaF5(C2H4)", "spin": "singlet", "in_ωB97X-D3(BJ)": {"parts": [{"part": "Ta", "count": 1, "Hirshfeld_charge_e": 0.92}, {"part": "F", "count": 4, "distances_Å": {"Ta–F": 1.886}, "Hirshfeld_charge_e": -0.23}, {"part": "F", "count": 1, "distances_Å": {"Ta–F": 1.844}, "Hirshfeld_charge_e": -0.18}, {"part": "C2H4", "count": 1, "distances_Å": {"Ta–C": [2.831, 2.831]}, "Hirshfeld_charge_e": 0.17}], "angles_degrees": {"C2H4–Ta–F": [77, 84, 180], "F–Ta–F": [89, 96, 103, 155, 168]}, "zero_point_energy_eV": 1.78, "atoms_Å": "Ta 0.000 0.000 0.000; F -0.950 1.588 0.362; F -1.586 -0.964 0.298; F 1.577 0.876 0.527; F 0.020 0.194 -1.834; F 0.945 -1.631 0.040; C 0.318 -0.859 2.679; C -0.380 0.274 2.791; H 1.402 -0.860 2.703; H -0.176 -1.820 2.581; H -1.465 0.273 2.789; H 0.113 1.233 2.911"}}, {"species": "TaF5(C2H4)⁺", "spin": "doublet", "⟨S²⟩_in_ωB97M-V": 0.75, "starts_relaxed": {"by the learned potential": 21, "by DFT": 3}, "in_ωB97X-D3(BJ)": {"parts": [{"part": "Ta", "count": 1, "Hirshfeld_charge_e": 1.1, "Hirshfeld_spin": 0.01}, {"part": "F", "count": 1, "distances_Å": {"Ta–F": 1.996}, "Hirshfeld_charge_e": -0.18, "Hirshfeld_spin": 0.09}, {"part": "F", "count": 4, "distances_Å": {"Ta–F": 1.834}, "Hirshfeld_charge_e": -0.16, "Hirshfeld_spin": 0.0}, {"part": "C2H4", "count": 1, "distances_Å": {"Ta–C": [3.999, 4.543]}, "Hirshfeld_charge_e": 0.73, "Hirshfeld_spin": 0.9}], "angles_degrees": {"C2H4–Ta–F": [7, 82, 83, 93, 172], "F–Ta–F": [85, 86, 87, 94, 119, 120, 179]}, "zero_point_energy_eV": 1.718, "atoms_Å": "Ta 0.000 0.000 0.000; F -0.404 0.000 1.955; F -1.815 -0.013 -0.263; F 0.850 1.595 0.331; F 0.403 0.016 -1.790; F 0.878 -1.580 0.320; C -0.110 -0.646 4.496; C -0.652 0.516 3.912; H 0.946 -0.700 4.741; H -0.738 -1.508 4.694; H -1.722 0.608 3.768; H -0.043 1.404 3.790"}}, {"species": "TaF5(C2H4)⁻", "spin": "doublet", "⟨S²⟩_in_ωB97M-V": 0.75, "starts_relaxed": {"by the learned potential": 21, "by DFT": 2}, "in_ωB97X-D3(BJ)": {"parts": [{"part": "Ta", "count": 1, "Hirshfeld_charge_e": 0.66, "Hirshfeld_spin": 0.38}, {"part": "F", "count": 2, "distances_Å": {"Ta–F": 1.958}, "Hirshfeld_charge_e": -0.32, "Hirshfeld_spin": 0.05}, {"part": "F", "count": 2, "distances_Å": {"Ta–F": 1.921}, "Hirshfeld_charge_e": -0.27, "Hirshfeld_spin": 0.0}, {"part": "F", "count": 1, "distances_Å": {"Ta–F": 1.93}, "Hirshfeld_charge_e": -0.3, "Hirshfeld_spin": 0.01}, {"part": "C2H4", "count": 1, "distances_Å": {"Ta–C": [2.395, 2.396]}, "Hirshfeld_charge_e": -0.18, "Hirshfeld_spin": 0.5}], "angles_degrees": {"C2H4–Ta–F": [83, 97, 180], "F–Ta–F": [83, 91, 97, 166, 167]}, "zero_point_energy_eV": 1.723, "atoms_Å": "Ta 0.000 0.000 0.000; F -0.998 1.683 -0.084; F -1.635 -0.998 0.143; F 1.634 0.954 0.332; F 0.009 0.169 -1.922; F 0.999 -1.643 -0.369; C 0.350 -0.796 2.232; C -0.368 0.393 2.334; H 1.428 -0.808 2.346; H -0.154 -1.756 2.257; H -1.447 0.387 2.440; H 0.134 1.334 2.530"}}], "run_times": ["ωB97X-D3(BJ) relaxations of a neutral species, with its vibrations, and its single points in four functionals and with spin–orbit coupling, and its ions at that structure, its Hartree–Fock orbitals and its dipole in small fields, in PySCF, 3 runs (6 to 12 atoms): 746 to 1,458 s each on 8 vCPUs (AMD EPYC).", "search over the ions' shapes, conformers and spins, with the learned potential OrbMol-v2, 4 runs (6 to 12 atoms): 24 to 62 s each on 4 vCPUs (AMD EPYC).", "ωB97X-D3(BJ) relaxations of a cation, with its vibrations, and its single points in four functionals and with spin–orbit coupling, in PySCF, 3 runs (6 to 12 atoms): 692 to 1,727 s each on 8 vCPUs (AMD EPYC, Intel Xeon).", "ωB97X-D3(BJ) relaxations of an anion, with its vibrations, and its single points in four functionals and with spin–orbit coupling, in PySCF, 3 runs (6 to 12 atoms): 844 to 1,906 s each on 8 vCPUs (AMD EPYC).", "search over shapes, conformers and spins, with the learned potential OrbMol-v2 (11 atoms): 42 s on 4 vCPUs (Intel Xeon).", "ωB97X-D3(BJ) relaxations of a neutral species, with its vibrations, and its single points in four functionals and with spin–orbit coupling, and its ions at that structure, its Hartree–Fock orbitals and its dipole in small fields, in PySCF, 2 runs (1 to 6 atoms): 14 to 58 s each on 4 vCPUs (AMD EPYC).", "ωB97X-D3(BJ) relaxations of a cation, with its vibrations, and its single points in four functionals and with spin–orbit coupling, in PySCF, 2 runs (1 to 6 atoms): 10 to 63 s each on 4 vCPUs (AMD EPYC).", "ωB97X-D3(BJ) relaxations of an anion, with its vibrations, and its single points in four functionals and with spin–orbit coupling, in PySCF (1 atoms): 13 s on 4 vCPUs (AMD EPYC).", "ωB97X-D3(BJ) relaxations of an anion, in PySCF (6 atoms): 246 s on 4 vCPUs (Intel Xeon)."]}